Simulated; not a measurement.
{"step": "CH3O* → HCHO* + H*", "face": "CoAl(110)", "about": "Part of a network of reactions for the thermal atomic layer deposition of CoAl on itself. The slab was cut from the crystal at rev-vdW-DF2's lattice (a = 2.839 Å), and is 6.2 Å thick, with its lowest 50% of atoms held and Al and Co outermost. It's the face that NiAl and RhAl have lowest in rev-vdW-DF2, and its surface energy is 5% above that of CoAl's own lowest, (210), at the middle of the film's range of chemical potentials. In rev-vdW-DF2's tests of this slab with Cl, CO and an adatom, a finer k-mesh than the energies' moved an energy of adsorption by up to 0.02 eV (0.8%), a wider cell (where the site was the same) by 0.006 eV (0.3%), and more held layers by 0.04 eV (1.9%), where the percentages are of those energies' mean size. The clean slab has no moment in rev-vdW-DF2, but r²SCAN+rVV10 has a magnetic state that is 41 meV an atom lower, which isn't used.", "method": "Plane-wave PAW DFT in our DFT code. rev-vdW-DF2 made the structures and vibrations, from starts that learned potentials proposed, and r²SCAN+rVV10, optB88-vdW and RPBE are single points on those structures. optB88-vdW is close kin to rev-vdW-DF2, so their agreement shows little, and RPBE has no dispersion, so it binds large fragments too weakly. A star marks what is adsorbed. Each fragment is alone in its cell on a clean face, where a film that grows is crowded and rough. Energies are electronic, with no zero-point energy unless they say so. The slab is Al32Co32, with its lowest 32 atoms held, in a cell of 0.91 nm² by 22.5 Å, with a dipole correction. Its k-mesh is 2×2 shifted for structures and 3×3 shifted for energies, which are extrapolated from a Gaussian smearing of 0.2 eV. Each energy had a search for lower electronic states. rev-vdW-DF2's also tested for a magnet, and the other methods have spin only where it found one. Wavenumbers are with the slab held still, so by the reduced mass the stretch of a bond to one of its atoms is too low, by up to about half where that atom is much the lighter. Reactants and products are each at their lowest found, and apart, from runs that aren't among those timed here. Atoms count as bonded within 1.22 times the sum of their covalent radii plus 0.1 Å, and hollows of different stacking aren't told apart.", "search": "The learned potential PET-MAD began 18 scans and 40 guesses with the bonds half made, and refined the lowest, which it also tried at 24 other places. Another learned potential climbed from 32 copies of the lowest tops. DFT tried 1 of the lowest paths, and a lower one may exist. Moves between sites and conformers are taken to be faster than the step. One calculator jumped between all these structures, which is the likely cause of any warning on its trajectory's energy.", "known_errors": ["Against 15 barriers of small molecules on Ru, Rh, Ir and NiAl, derived from measurements (three are those of functionals that match molecular beams, one of them RPBE), the mean absolute error was 0.41 eV (46% of the mean size) in rev-vdW-DF2, 0.50 (55%) in r²SCAN+rVV10, 0.35 (39%) in optB88-vdW and 0.16 (18%) in RPBE. On average rev-vdW-DF2 put the 7 from the gas 0.56 eV (77%) too low, the 5 splittings on the surface 0.29 eV (31%) too low and the 3 recombinations 0.28 eV (22%) too high. In rev-vdW-DF2, 29 differences between them of over 0.2 eV (0.87 on average) were 58% off, and 86% had the right sign. So rev-vdW-DF2 missed our pass mark (0.2 eV and 25%, with differences under 50% off and 85% right in sign). RPBE met it. Trends between faces are barely tested. No measured case had a halogen, a precursor or a large ligand, or was on Mo or a silicide.", "A random 162 steps were searched again on PET-MAD alone, about three times as hard and from another seed. In rev-vdW-DF2 its top was over 0.1 eV lower (about 14% of a typical barrier) in 24, and that much higher in 11. Only 10 of the lower ones were converged saddles that lead to the products, and those were at most 0.5 eV lower.", "As a test of the program alone, VASP made r²SCAN+rVV10 single points on the same structures for 1099 steps of smaller fragments without spin. Its barriers differed from our DFT code's by a mean 0.004 eV (0.6% of their mean size), and by at most 0.03."], "outcome": "The top is a saddle that was converged on DFT's forces, with a negative curvature along its mode. DFT relaxations from its two sides gave the structures before and after it. Those could stop at 0.05 eV/Å, so either may be a shelf and no true minimum.", "top_above_the_reactants_eV": {"rev-vdW-DF2": 0.79, "r²SCAN+rVV10": 0.83, "optB88-vdW": 0.89, "RPBE": 0.86, "range": "0.10 eV, 12% of their mean size (0.10 eV without RPBE)"}, "reaction_energy_eV": {"rev-vdW-DF2": -0.16, "r²SCAN+rVV10": -0.27, "optB88-vdW": 0.03, "RPBE": -0.02, "range": "0.30 eV, 250% of their mean size (0.30 eV without RPBE)", "signs": "too near zero to tell"}, "rates": {"about": "By transition-state theory, at kT/h over the highest in free energy of the top and the two sides, with no tunnelling, diffusion or count of equivalent paths. Where two fragments meet, a constant is per site, and is to be multiplied by both coverages. The adsorbate's atoms vibrate harmonically on a rigid slab, with imaginary modes and those under 50 cm⁻¹ raised to that, which understates the entropy of what is loosely bound.", "°C": [200, 300, 400], "forward": {"rev-vdW-DF2_zero_point_change_to_the_top_eV": -0.16, "rev-vdW-DF2_prefactor_over_the_top_at_300_°C_per_s": "3.8e+12", "log10_rate_constant_per_s": {"rev-vdW-DF2": [5.8, 7.0, 7.9], "r²SCAN+rVV10": [5.3, 6.7, 7.6], "optB88-vdW": [4.7, 6.1, 7.1], "RPBE": [5.0, 6.4, 7.3], "range": [1.1, 0.9, 0.8], "range_without_RPBE": [1.1, 0.9, 0.8]}}, "backward": {"rev-vdW-DF2_zero_point_change_to_the_top_eV": 0.06, "rev-vdW-DF2_prefactor_over_the_top_at_300_°C_per_s": "2.1e+13", "log10_rate_constant_per_s": {"rev-vdW-DF2": [2.5, 4.4, 5.8], "r²SCAN+rVV10": [0.9, 3.1, 4.7], "optB88-vdW": [3.4, 5.2, 6.5], "RPBE": [3.2, 5.0, 6.3], "range": [2.5, 2.1, 1.8], "range_without_RPBE": [2.5, 2.1, 1.8]}}}, "in_rev-vdW-DF2": {"apart": {"CH3O*": "O to 1 Al and 2 Co", "HCHO*": "C to 1 Al and 2 Co; H to 1 Co; O to 1 Al and 1 Co", "H*": "H to 2 Co"}, "along_the_path": {"before": {"eV_against_the_top_on_the_structures_mesh": -0.77, "parting_C1–H2_Å": 1.1, "bonded": "O to 2 Al and 1 Co"}, "top": {"eV_against_the_top_on_the_structures_mesh": 0.0, "parting_C1–H2_Å": 1.49, "bonded": "C to 1 Co; H to 1 Co; O to 1 Al and 1 Co"}, "after": {"eV_against_the_top_on_the_structures_mesh": -0.63, "parting_C1–H2_Å": 2.48, "bonded": "C to 1 Co; H to 1 Al and 2 Co; O to 1 Al and 1 Co"}}, "at_the_top": {"bonds_to_the_slab_Å": {"C1–Co(s)": [2.12], "H2–Co(s)": [1.51], "O5–Al(s)": [1.87], "O5–Co(s)": [2.02]}, "own_bonds_Å": {"C1–H3": 1.1, "C1–H4": 1.1, "C1–O5": 1.42}, "bader_charge_e": -0.86, "bader_charges_e": {"C1": 0.35, "H2": -0.07, "H3": 0.03, "H4": 0.03, "O5": -1.21}, "work_function_eV": {"clean": 5.0, "with_it": 4.61}, "d_band_centre_of_the_bonded_atoms_when_clean_eV": -0.72, "largest_move_of_a_slab_atom_Å": 0.16, "wavenumbers_cm-1": "741i 158 179 198 323 402 539 857 925 1218 1239 1425 1975 2921 2984", "structure_Å": "C1 0.00 0.00 1.89; H2 0.17 1.36 1.32; H3 0.92 0.05 2.50; H4 -0.88 0.26 2.50; O5 -0.16 -1.32 1.38; Co(s) 0.09 0.80 -0.08; Al(s) 1.08 -1.69 0.03; Co(s) -1.49 -1.45 -0.13"}}, "run_times": ["a search for a fragment's poses with the learned potential PET-MAD (69 atoms): 163 s on 16 vCPUs (AMD EPYC).", "a search for a step's saddles with the learned potential PET-MAD (69 atoms): 822 s on 16 vCPUs (AMD EPYC).", "rev-vdW-DF2 search for a saddle and its ends in our DFT code, with the learned potential PET-MAD choosing the steps (69 atoms): 420 s on 16 vCPUs (AMD EPYC).", "rev-vdW-DF2 relaxation of a slab in our DFT code (64 atoms): 17 s on 16 vCPUs (AMD EPYC).", "rev-vdW-DF2 single point on a slab in our DFT code, with a search for lower electronic states, 3 runs (64 to 69 atoms): 11 to 256 s each on 16 vCPUs (AMD EPYC).", "r²SCAN+rVV10 single point on a slab in our DFT code, with a search for lower electronic states, 2 runs (64 to 69 atoms): 62 to 128 s each on 16 vCPUs (AMD EPYC).", "optB88-vdW single point on a slab in our DFT code, with a search for lower electronic states, 2 runs (64 to 69 atoms): 23 to 41 s each on 16 vCPUs (AMD EPYC).", "RPBE single point on a slab in our DFT code, with a search for lower electronic states, 2 runs (64 to 69 atoms): 15 to 32 s each on 16 vCPUs (AMD EPYC).", "searches for saddles and their ends with a learned potential, and not DFT (69 atoms): 22 s on one shared H100.", "rev-vdW-DF2 force constants of an adsorbate by finite differences in our DFT code (69 atoms): 358 s on 16 vCPUs (AMD EPYC)."]}